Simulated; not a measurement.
{"formula": "BaGe2P2", "space_group": "P4_2mc", "property": "point defect", "of": {"defect": "Si on P's site"}, "method": {"name": "HSE06 supercell at one k-point, with the atoms held where r²SCAN left them after a search in PBEsol, and corrected for its size", "program": "VASP 6.6.1, with our DFT code for the band gap and the permittivities, and pydefect 0.10.1 for the correction", "known_error": "Only two deep acceptors' levels were checked, which were 0.06 and 0.13 eV deeper than measured."}, "notes": ["Charges from +1 to −3 were calculated, in a supercell of 60 atoms whose images lie 10.8 Å apart. There, at one mean-value k-point, away from Γ, VASP relaxed 13 defect structures with PBEsol, and then, with r²SCAN, the best at each charge that the defect held. A relaxation stops, often at its first step in the second functional, once it is predicted to gain under 4 meV more in the first or 8 meV in the second, and that gain is counted. One that runs out of steps may have up to 50 meV left. The size correction (after Kumagai and Oba) uses a static permittivity of 16.9 to 19.1 by axis.", "Only the nearest neighbours are listed, so longer bonds may be left out."], "values": {"host_band_gap_eV": 1.25, "stable_charges": [0, -1], "transition_levels": [{"charges": "0/-1", "above_valence_band_eV": 0.56, "below_conduction_band_eV": 0.69}]}, "structure": {"cell": {"a": 7.66, "c": 8.54}, "sites": [["Ba", "2a", 0, 0, 0], ["Ba", "2c", 0, 0.5, 0.0287], ["Ge", "4e", 0.1666, 0.5, 0.6174], ["Ge", "4e", 0.3321, 0.5, 0.369], ["P", "8f", 0.2349, 0.2503, 0.7588]], "relaxed_in": "r²SCAN", "starting_structure": "a measured one from the Crystallography Open Database"}, "ground_state": {"method": "r²SCAN", "program": "our DFT code", "energy_above_hull_meV_per_atom": 0, "magnetic_order": "none"}, "notes_on_the_results": {"notes": ["VASP then ran HSE06 on three of the defect's structures and on the perfect cell, with the atoms held. Those are the states that were stable in r²SCAN or might become so, and the hybrid hasn't tested any other charge. The valence-band top is the perfect cell's highest level, moved by r²SCAN's step from its k-point to the true top, and the gap of 1.3 eV is HSE06's by our DFT code.", "As the Fermi level rises through the gap, the defect's charge goes from 0 to −1. (0/−1) lies 0.56 eV above the valence-band top and 0.69 eV below the conduction-band bottom. No positive state was found to be stable in the gap (though the crossing (+1/0) lies only 0.22 eV inside the valence band).", "Counting from the valence-band top, the study from r²SCAN's energies, in the same gap, has (0/−1) at 0.56 eV.", "At a charge of −1, it has 2 Ge at 2.36 Å, where P had 2 Ge at 2.32 Å. At a charge of 0, with one unpaired electron and 50% of the atoms' spin on one Si, it has 2 Ge at 2.38 Å, where P had 2 Ge at 2.32 Å.", "The remaining notes are on the crystal's structure and ground state.", "At its size, the gap in r²SCAN is typically 20 to 40% too narrow, by our tests, and can be under half the real one."]}, "run_times": {"this_property": ["Our DFT code, r²SCAN single point (20 atoms, 3×3×3 k-mesh): 14 s on 4 vCPUs (AMD EPYC).", "Our DFT code, HSE06 single point with band energies (20 atoms, 32 k-points, bands at 2 k-points): 2.1 min on 32 vCPUs (AMD EPYC).", "Our DFT code, r²SCAN single point with band energies (20 atoms, 54 k-points, bands at 4 k-points): 35 s on 4 vCPUs (AMD EPYC).", "Our DFT code, r²SCAN DFPT Γ-point phonons, permittivity and Born charges with their ground state (20 atoms, 48 k-points, 192-point k-mesh for the density and further k-points of its own for the field's response): 12 min on 4 vCPUs (Intel Xeon 6975P-C).", "pydefect, finite-size charge corrections, 14 runs: 2 to 5 s each on 4 vCPUs (Intel Xeon), summing to 36 s.", "Its runs, timed or not, include those on the perfect crystal, and the semilocal search for the defect's structures."]}}